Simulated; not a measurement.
{"reaction": "[Cu(Me-amd)]2 → 2 Cu(Me-amd)", "what": "Splitting the dimer of (N,N'-dimethylacetamidinato)copper, in the gas", "ligands": {"Me-amd": "N,N'-dimethylacetamidinato"}, "about": "Each species is calculated as one uncharged molecule in vacuum, in its lowest form found, whatever its form in a real solid, liquid or vapour. Molecules are chosen to fill series, and some have never been made.", "series": ["Splitting the dimer of M(Me-amd), in the gas", "Splitting the dimer of CuZ, in the gas"], "method": {"program": "The DFT code, in Gaussian basis sets, with all electrons and scalar relativity (X2C).", "structures": "Shapes, conformers and spins were searched with the learned potential OrbMol-v2. The lowest few of each spin were then relaxed in PBE0-D3(BJ), which also gave the harmonic vibrations. That used x2c-TZVPPall on C and H, and the energies' basis on other atoms.", "energies": "Single points on those structures, each with a search for lower electronic states, in x2c-TZVPPall (quadruple zeta from K on) with added diffuse functions, and with no counterpoise correction. Open shells are unrestricted, and so is a singlet where that lowers it. Each species has the spin that is lowest in ωB97M-V, which is the main method. ωB97M(2) is a double hybrid. Its second-order term can fail badly for a partly filled d shell, above all in the first row.", "CCSD(T)": "On restricted Hartree–Fock orbitals, in x2c-TZVPPall, plus MP2's change on going to x2c-QZVPPall with added diffuse functions. Hf to Hg instead have cc-pwCVTZ-PP and cc-pwCVQZ-PP, with core potentials. The valence is correlated, with any shells just under it, and the rest is frozen. It isn't extrapolated to a complete basis.", "thermal_terms": "An ideal gas at 1 bar, of rigid rotors with PBE0-D3(BJ)'s unscaled harmonic vibrations. The entropy of modes under about 100 cm⁻¹ is damped by Grimme's formula. Only one conformer counts, so entropies and free energies of floppy molecules are rough. All the methods share these terms, and the spin–orbit shift.", "charges_and_bond_orders": "Intrinsic charges and spin populations come from the DFT code's own form of intrinsic atomic orbitals, and bond orders are Wiberg–Mayer indices in similar orbitals.", "spin_orbit_coupling": "Only degenerate radicals' first-order lowering is counted, from their PBE0 orbitals, or for a free atom from the DFT code's built-in PBE atom."}, "check_against_measurements": "This reaction counts as unchecked, as the check had too few cases like it. On 20 measured enthalpies of splitting dimers (halides of Li, Na, K, Al, Ga, In, Sn and Fe, and Al2Me6), ωB97M-V is off by a mean of 5 kJ/mol (3.1%), and passes the marks that were set beforehand.", "check_of_the_search": "Of 139 random reactions that were searched again, with 2.5 times the effort and other random starts, 0 of 263 species and 2 of 32 saddles came out over 4 kJ/mol lower. The largest fall in a barrier was 41 kJ/mol (13%). The reaction enthalpies moved by a mean of 0.1 kJ/mol (0.04%). That leaves out 1 whose repeat hadn't ended.", "doubts": ["Some of these results are doubtful; see the notes after them."], "products_less_reactants": {"enthalpy_at_298_K_kJ_per_mol": {"ωB97M-V": 397.0, "PBE0-D3(BJ)": 413.0, "r²SCAN-D4": 461.8, "ωB97M(2)": 447.9, "CCSD(T)": 439.9}, "agreement": "The 5 values agree on its sign. They span 65 kJ/mol, or 16% of ωB97M-V's.", "its_parts_kJ_per_mol": {"ωB97M-V electronic energy": 409.4, "spin–orbit shift": 0.0, "PBE0-D3(BJ) zero-point energy": -16.0, "heating to 298 K": 3.6}, "PBE0-D3(BJ)_entropy_at_298_K_J_per_mol_K": 228, "ωB97M-V_Gibbs_energy_at_1_bar_kJ_per_mol": {"298 K": 329, "500 K": 282, "700 K": 237}, "D3(BJ)_dispersion's_part_of_PBE0's_value_kJ_per_mol": 22.8}, "ceilings_on_the_rate": {"method": "A rough ceiling, as no path was searched: the equilibrium constant, times the rate at which the two products would rejoin if every collision of hard spheres 5 Å across did so, and at most kT/h. A barrier to rejoining, a change of spin or the need to line up makes the real rate lower, perhaps by powers of ten. It's the forward rate alone, in the high-pressure limit, so a small molecule at a reactor's pressure can be far slower, and a surface far faster. The rates aren't checked against measurements, and an error of 10 kJ/mol changes one 8-fold at 300 °C. The methods share their entropies, whose error can be tenfold too, and isn't in the spread.", "200 °C": {"log10_of_the_rate_per_s": {"ωB97M-V": -22.5, "PBE0-D3(BJ)": -24.3, "r²SCAN-D4": -29.7, "ωB97M(2)": -28.1, "CCSD(T)": -27.3}, "spread_across_methods_in_powers_of_ten": 7.2, "in_ωB97M-V": {"set_by": "the products' parting", "ΔH_kJ_per_mol": 396, "log10_of_the_prefactor_of_exp(−ΔH/RT)_per_s": 21.2}}, "300 °C": {"log10_of_the_rate_per_s": {"ωB97M-V": -14.9, "PBE0-D3(BJ)": -16.4, "r²SCAN-D4": -20.8, "ωB97M(2)": -19.5, "CCSD(T)": -18.8}, "spread_across_methods_in_powers_of_ten": 5.9, "in_ωB97M-V": {"set_by": "the products' parting", "ΔH_kJ_per_mol": 395, "log10_of_the_prefactor_of_exp(−ΔH/RT)_per_s": 21.1}}, "400 °C": {"log10_of_the_rate_per_s": {"ωB97M-V": -9.6, "PBE0-D3(BJ)": -10.8, "r²SCAN-D4": -14.6, "ωB97M(2)": -13.5, "CCSD(T)": -12.9}, "spread_across_methods_in_powers_of_ten": 5.0, "in_ωB97M-V": {"set_by": "the products' parting", "ΔH_kJ_per_mol": 393, "log10_of_the_prefactor_of_exp(−ΔH/RT)_per_s": 21.0}}}, "species": [{"species": "[Cu(Me-amd)]2", "name": "(N,N'-dimethylacetamidinato)copper dimer", "formula": "C8H18Cu2N4", "spin": "singlet", "spins_tried": ["singlet", "quintet"], "starts_relaxed": {"by the learned potential": 86, "by DFT, until clearly higher": 4}, "in_PBE0-D3(BJ)": {"bonds_to_the_centre": [{"ligand": "Me-amd", "count": 2, "binds": "bridging", "distances_Å": {"Cu–N": [1.868, 1.869]}, "sum_of_those_bonds'_orders": 0.78, "ligand's_intrinsic_charge_e": -0.53}], "angles_degrees": {"N–Cu–N": [176]}, "distance_between_the_centres_Å": 2.442, "bond_order_between_the_centres": 0.08, "centre's_charge_e": {"intrinsic": 0.53, "Bader": 0.53}, "dipole_moment_D": 0.01, "highest_filled_level_eV": -4.9, "orbital_gap_eV": 4.6, "zero_point_energy_kJ_per_mol": 698.8, "entropy_at_298_K_J_per_mol_K": 566, "strongest_harmonic_infrared_bands_[cm⁻¹,km/mol]": [[1229, 91], [1433, 163], [1619, 978], [2993, 444], [3047, 96]], "atoms_Å": "Cu 0.000 0.000 0.000; C 2.178 1.860 0.197; N 1.802 0.487 -0.069; C 2.750 -0.389 -0.373; C 4.174 0.091 -0.422; N 2.457 -1.657 -0.619; C 3.517 -2.600 -0.915; H 2.571 2.374 -0.689; H 1.297 2.412 0.520; H 2.926 1.953 0.993; H 4.518 0.349 0.582; H 4.249 0.996 -1.026; H 4.851 -0.651 -0.832; H 3.083 -3.592 -1.027; H 4.265 -2.668 -0.116; H 4.041 -2.375 -1.852; Cu 0.690 -2.266 -0.595; C -1.492 -4.115 -0.840; N -1.113 -2.751 -0.541; C -2.063 -1.872 -0.249; C -3.490 -2.343 -0.243; N -1.766 -0.612 0.034; C -2.821 0.320 0.376; H -2.070 -4.585 -0.035; H -0.592 -4.712 -0.978; H -2.080 -4.202 -1.763; H -3.721 -2.864 -1.172; H -3.645 -3.058 0.569; H -4.199 -1.531 -0.120; H -3.520 0.499 -0.450; H -3.403 0.007 1.251; H -2.372 1.281 0.623"}}, {"species": "Cu(Me-amd)", "name": "(N,N'-dimethylacetamidinato)copper", "formula": "C4H9CuN2", "spin": "singlet", "spins_tried": ["singlet", "triplet"], "starts_relaxed": {"by the learned potential": 30, "by DFT, until clearly higher": 2}, "in_PBE0-D3(BJ)": {"bonds_to_the_centre": [{"ligand": "Me-amd", "count": 1, "binds": "by 2 of its 2 possible donor atoms", "distances_Å": {"Cu–N": [1.998, 2.003]}, "sum_of_those_bonds'_orders": 0.68, "ligand's_intrinsic_charge_e": -0.61}], "angles_degrees": {"N–Cu–N": [68]}, "centre's_charge_e": {"intrinsic": 0.61, "Bader": 0.57}, "dipole_moment_D": 0.3, "highest_filled_level_eV": -5.13, "orbital_gap_eV": 3.56, "zero_point_energy_kJ_per_mol": 341.4, "entropy_at_298_K_J_per_mol_K": 397, "strongest_harmonic_infrared_bands_[cm⁻¹,km/mol]": [[1428, 173], [1577, 525], [2969, 148], [2978, 106], [3020, 61]], "atoms_Å": "Cu 0.000 0.000 0.000; C 0.724 -2.687 -1.802; N -0.009 -1.637 -1.154; C -1.326 -1.531 -1.230; C -2.192 -2.481 -2.001; N -1.847 -0.509 -0.567; C -3.260 -0.265 -0.552; H 0.616 -2.678 -2.895; H 1.785 -2.560 -1.588; H 0.446 -3.690 -1.450; H -2.912 -2.957 -1.332; H -1.613 -3.255 -2.499; H -2.768 -1.935 -2.752; H -3.673 -0.065 -1.551; H -3.837 -1.097 -0.122; H -3.464 0.613 0.059"}}], "notes_on_the_results": {"doubts": ["ωB97M-V's reaction energy is 43 kJ/mol below CCSD(T)'s 452 (both electronic), so the main value is unsure."], "remarks": ["The dimer is bridged by 2 Me-amd."]}, "run_times": ["search over shapes, conformers and spins, with the learned potential OrbMol-v2, 2 runs (16 to 32 atoms): 67 to 750 s each on 4 vCPUs (AMD EPYC).", "PBE0-D3(BJ) relaxations and vibrations, in the DFT code (32 atoms): 138 s on one H200.", "single points in four functionals, with PBE0's charges and bond orders, in the DFT code (32 atoms): 358 s on 16 vCPUs (AMD EPYC).", "PBE0-D3(BJ) relaxations and vibrations, in the DFT code (16 atoms): 231 s on 8 vCPUs (AMD EPYC).", "single points in four functionals, with PBE0's charges and bond orders, in the DFT code (16 atoms): 340 s on 8 vCPUs (AMD EPYC).", "CCSD(T) in a triple-zeta basis, and MP2 in a quadruple-zeta one, in the DFT code (32 atoms): 91 s on one H200.", "CCSD(T) in a triple-zeta basis, and MP2 in a quadruple-zeta one, in the DFT code (16 atoms): 331 s on 16 vCPUs (AMD EPYC)."]}